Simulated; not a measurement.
{"material": "amorphous As₁₈Ge₁₄Se₆₈", "family": "selector and phase-change alloys", "design": {"base": "Se", "second": "Ge", "second_percent": 14, "third": "As", "third_percent": 18, "fourth": null, "fourth_percent": 0}, "nominal_atomic_percent": {"As": 18.0, "Ge": 14.0, "Se": 68.0}, "method": "One cell of this glass, which learned potentials quenched from the melt and DFT then relaxed. One cell's values scatter about the glass's. The melts were cooled under a load, which was chosen to bring six trial glasses near their measured densities. So fast a quench leaves more disorder than a real glass has, and the composition may really crystallise or unmix. VASP then calculated the cells in r²SCAN+rVV10 at one k-point, without spin. A cell counts as relaxed if no force is over 0.15 eV/Å. A learned potential proposes how the ions follow a strain or a field, and directions in which it slides are pinned. That can leave one cell's modulus a fifth too high. The moduli are Voigt's averages, an upper bound. Neighbours are counted within 0.4 Å of the sum of their covalent radii but not across four-membered rings, and their means are over the atoms. The mean bond length averages each kind of bond's median. The formation energy is from the elements' crystals and molecules, whose runs had their own cutoff and k-meshes, with no correction. The electrons' responses are plain r²SCAN's. The spectrum is of independent electrons on a finer mesh, with the empty bands raised by HSE06's shift. Tauc's line is fitted where α is 100,000 to 400,000 per cm. The index is at 1550 nm, from that spectrum alone. The index leaves out the defects' absorption, below the Tauc gap or under 0.25 eV in r²SCAN. A nearly gapless cell's index can be a fifth from the others'.", "check_against_measurements": {"summary": "Against measurements on chalcogenide films and glasses, this method's mean error, and its root-mean-square error in a change, were: density 3% low and 4% (32 cases, and 1 with no value); Young's modulus 14% low and 20% (32 cases); index 7% high and 11% (18 cases); dielectric constant κ 4% high and 24% (8 cases, and 2 with no value); Tauc gap 22% low and 29% (27 cases). Over amorphous materials of all sorts, they were 1% high and 2% for 50 bond lengths, and 1% high and 13% for 53 coordination numbers. Between like materials the Tauc gap did no better than predicting no change. There were too few cases to judge dielectric constant κ. No formation energy or thermal conductivity was compared.", "properties": {"density": {"bar": "met", "least_change_taken_as_resolved": "10%"}, "Young's modulus": {"bar": "missed, with an error in a change of 20%, against a bar of 13% and 44% for predicting no change", "least_change_taken_as_resolved": "22%"}, "refractive index": {"bar": "missed, with an error in a change of 11%, against a bar of 3.5% and 22% for predicting no change", "least_change_taken_as_resolved": "13%"}, "mean bond length": {"bar": "missed, with an error in a change of 2.7% among films, against a bar of 2% and 22% for predicting no change", "least_change_taken_as_resolved": "4%"}, "mean coordination number": {"bar": "missed, with an error in a change of 13% (15% among films), against a bar of 10% and 69% for predicting no change", "least_change_taken_as_resolved": "17%"}}, "failed": {"Tauc gap, between like materials": "an error in a change of 29%, against a bar of 9% and 24% for predicting no change"}}, "atoms_in_the_cell": {"As": 18, "Ge": 14, "Se": 68}, "density_g_per_cm3": 4.193, "youngs_modulus_gpa": 11.774, "mean_coordination": 2.46, "mean_bond_length_angstrom": 2.4, "formation_energy_ev_per_atom": -0.097, "static_dielectric_constant": 8.892, "refractive_index": 2.575, "tauc_gap_ev": 1.692, "bulk_modulus_gpa": 10.168, "shear_modulus_gpa": 4.504, "electronic_dielectric_constant": 6.47, "hse06_gap_between_levels_at_gamma_ev": 1.603, "failures": [], "structure_from_the_learned_potential": {"cubic_cell_side_angstrom": 14.501, "positions_angstrom": {"As": [[0.759, 7.761, 11.2], [4.521, 1.36, 14.139], [6.767, 13.416, 3.85], [13.372, 0.166, 11.153], [11.286, 2.905, 0.031], [10.584, 13.186, 1.025], [9.079, 11.023, 8.602], [7.99, 6.183, 6.731], [7.801, 8.286, 14.136], [2.515, 10.199, 4.51], [8.008, 14.228, 7.558], [5.921, 4.014, 2.143], [8.612, 6.372, 2.685], [11.981, 6.315, 10.578], [14.236, 4.822, 14.364], [0.247, 2.382, 14.171], [11.08, 6.12, 5.502], [4.112, 6.173, 11.839]], "Ge": [[8.667, 9.443, 11.326], [8.205, 1.556, 14.49], [1.337, 12.924, 8.987], [1.234, 0.048, 11.974], [9.538, 2.994, 7.656], [4.391, 13.808, 6.575], [12.074, 2.855, 5.868], [4.999, 5.379, 7.504], [2.656, 3.898, 1.721], [13.647, 12.7, 14.067], [3.692, 9.178, 12.535], [10.39, 8.836, 4.328], [2.298, 3.959, 8.083], [10.049, 12.416, 4.486]], "Se": [[5.37, 10.183, 2.085], [11.626, 7.073, 3.341], [13.867, 14.261, 8.868], [3.649, 8.785, 2.883], [4.624, 12.586, 4.566], [6.273, 6.35, 1.991], [1.517, 1.873, 1.647], [4.348, 3.988, 9.324], [13.305, 1.666, 4.217], [1.295, 5.769, 1.417], [4.494, 3.853, 0.027], [0.825, 8.351, 6.963], [13.681, 6.046, 8.893], [7.08, 10.326, 9.834], [5.898, 13.305, 8.352], [8.048, 7.251, 11.947], [0.98, 10.16, 1.32], [12.72, 14.301, 1.052], [1.942, 1.912, 7.011], [4.007, 4.099, 3.621], [4.011, 8.15, 10.417], [6.787, 0.939, 5.032], [0.144, 3.894, 9.12], [1.746, 5.673, 11.944], [9.808, 14.311, 3.016], [13.31, 10.555, 0.57], [1.478, 11.779, 2.992], [2.267, 12.689, 6.849], [1.455, 13.197, 13.913], [11.872, 4.019, 11.32], [12.629, 4.146, 1.574], [11.154, 10.738, 3.21], [12.585, 12.544, 11.968], [5.703, 1.439, 12.073], [9.308, 5.186, 8.538], [4.144, 1.584, 6.008], [0.79, 10.721, 9.728], [6.273, 0.757, 1.128], [9.328, 13.243, 9.433], [9.523, 14.315, 13.632], [6.278, 7.271, 8.078], [10.366, 4.6, 13.061], [1.378, 9.443, 12.869], [8.944, 10.347, 13.484], [13.134, 7.569, 12.307], [6.528, 4.39, 5.979], [9.675, 7.238, 0.717], [5.079, 11.072, 12.856], [13.888, 9.924, 8.035], [2.916, 13.85, 10.459], [10.621, 9.82, 10.056], [13.371, 12.54, 4.91], [2.823, 5.758, 6.607], [9.379, 2.944, 1.514], [7.54, 2.853, 12.605], [9.747, 2.934, 5.272], [0.641, 8.686, 4.662], [11.093, 8.371, 6.557], [7.943, 11.762, 5.286], [4.345, 11.61, 0.52], [13.162, 4.957, 5.601], [0.021, 0.025, 5.357], [11.467, 12.855, 6.322], [8.083, 8.386, 3.942], [1.865, 2.315, 12.392], [11.732, 2.189, 8.128], [4.438, 7.417, 13.906], [7.777, 1.849, 8.694]]}}, "structure_relaxed_by_dft": {"cubic_cell_side_angstrom": 14.524, "positions_angstrom": {"As": [[0.901, 7.77, 11.203], [4.467, 1.337, 14.225], [6.719, 13.32, 3.803], [13.438, 0.13, 11.211], [11.27, 2.959, 14.515], [10.643, 13.209, 1.047], [8.959, 10.962, 8.59], [8.117, 6.207, 6.725], [7.91, 8.302, 14.324], [2.457, 10.118, 4.528], [7.984, 14.259, 7.406], [5.861, 3.986, 2.326], [8.665, 6.275, 2.722], [12.12, 6.341, 10.672], [14.254, 4.901, 14.3], [0.244, 2.433, 14.172], [11.188, 6.135, 5.662], [4.18, 6.113, 11.965]], "Ge": [[8.666, 9.532, 11.466], [8.198, 1.498, 14.474], [1.349, 12.879, 8.99], [1.275, 0.01, 12.022], [9.576, 3.004, 7.624], [4.386, 13.916, 6.548], [12.084, 2.866, 5.785], [5.084, 5.445, 7.601], [2.558, 3.999, 1.837], [13.698, 12.686, 14.129], [3.796, 9.2, 12.536], [10.279, 8.83, 4.395], [2.36, 4.04, 8.148], [10.032, 12.376, 4.475]], "Se": [[5.385, 10.155, 2.181], [11.61, 7.074, 3.494], [13.926, 14.263, 8.92], [3.713, 8.699, 2.954], [4.608, 12.531, 4.626], [6.403, 6.242, 1.811], [1.434, 1.955, 1.664], [4.446, 3.945, 9.347], [13.26, 1.681, 4.11], [1.223, 5.855, 1.395], [4.461, 3.836, 0.221], [0.438, 8.329, 6.747], [13.714, 6.056, 8.872], [7.048, 10.532, 10.086], [5.891, 13.416, 8.331], [7.989, 7.348, 12.085], [1.069, 10.213, 1.28], [12.77, 14.341, 1.037], [1.926, 2.143, 6.82], [3.902, 4.417, 3.717], [4.112, 8.04, 10.476], [6.772, 0.872, 4.9], [0.149, 3.911, 9.1], [1.793, 5.645, 12.005], [9.797, 14.296, 3.022], [13.368, 10.582, 0.688], [1.674, 11.792, 2.955], [2.263, 12.768, 6.832], [1.471, 13.277, 14.035], [12.146, 4.025, 11.417], [12.589, 4.307, 1.481], [11.029, 10.673, 3.156], [12.697, 12.494, 11.999], [5.555, 1.494, 12.115], [9.353, 5.158, 8.587], [4.111, 1.657, 5.88], [0.739, 10.636, 9.591], [6.272, 0.702, 1.111], [9.416, 13.223, 9.19], [9.552, 14.281, 13.665], [6.452, 7.305, 8.119], [10.353, 4.527, 12.906], [1.48, 9.562, 12.787], [9.087, 10.327, 13.657], [13.273, 7.711, 12.301], [6.551, 4.475, 5.984], [9.79, 7.166, 0.795], [5.209, 11.051, 12.945], [13.73, 9.973, 7.933], [2.929, 13.747, 10.522], [10.549, 9.838, 10.08], [13.395, 12.536, 4.879], [2.885, 5.997, 6.888], [9.36, 2.934, 1.455], [7.484, 2.776, 12.593], [9.745, 3.08, 5.232], [0.48, 8.748, 4.445], [10.933, 8.468, 6.657], [7.925, 11.748, 5.318], [4.314, 11.507, 0.571], [13.271, 4.937, 5.577], [14.464, 0.051, 5.308], [11.494, 12.728, 6.306], [8.0, 8.298, 3.922], [1.897, 2.301, 12.404], [11.741, 2.081, 8.007], [4.413, 7.449, 13.991], [7.794, 1.848, 8.597]]}}, "run_times": ["melt and quench on a learned NEP in LAMMPS, and an anneal on PET-MAD-S 1.6, 6 runs (100 atoms): 838 to 1,051 s each on 4 vCPUs (AMD EPYC).", "r²SCAN+rVV10 relaxation in VASP, 6 runs (100 atoms): 551 to 1,561 s each on 16 vCPUs (AMD EPYC, Intel Xeon).", "r²SCAN response to a field in VASP, 4 runs (100 atoms): 1,511 to 2,165 s each on 16 vCPUs (AMD EPYC).", "r²SCAN+rVV10 force constants in VASP, 4 runs (100 atoms): 372 to 551 s each on 16 vCPUs (AMD EPYC, Intel Xeon).", "r²SCAN+rVV10 elastic constants in VASP, 6 runs (100 atoms): 614 to 1,094 s each on 16 vCPUs (AMD EPYC, Intel Xeon).", "HSE06 levels in VASP, 4 runs (100 atoms): 147 to 269 s each on 16 vCPUs (AMD EPYC).", "r²SCAN optical spectrum in VASP, 4 runs (100 atoms): 483 to 781 s each on 16 vCPUs (AMD EPYC, Intel Xeon)."]}